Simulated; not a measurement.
{"formula": "Hf3TeBr7", "space_group": "Cm", "property": "band gap", "method": {"name": "HSE06, without phonons or spin–orbit coupling, but for the values that name the coupling", "program": "dft", "known_error": "We have no test on such magnets, and in our tests on 44 magnetic insulators of 3d metals HSE06 missed the measured gap by 0.7 eV on average."}, "notes": ["Whether the gap is direct is judged in the zone of the magnetic cell, which is twice as large as the crystal's primitive cell and folds its bands.", "That is with the moments along c, and is only an estimate, since a magnet's band edges may be other states in the two methods.", "The remaining notes are on the crystal's structure and ground state.", "r²SCAN+rVV10 can choose the wrong magnetic order, or give one to a crystal that really has none."], "structure": {"cell": {"a": 12.775, "b": 7.515, "c": 6.819, "beta": 90.6}, "sites": [["Hf", "2a", 0, 0, 0], ["Hf", "4b", 0.2102, 0.2208, 0.0067], ["Te", "2a", 0.1513, 0, 0.316], ["Br", "2a", 0.3118, 0, 0.773], ["Br", "2a", 0.6379, 0, 0.2114], ["Br", "2a", 0.8054, 0, 0.7818], ["Br", "4b", 0.0548, 0.253, 0.7512], ["Br", "4b", 0.3931, 0.2568, 0.2115]], "relaxed_in": "r²SCAN+rVV10", "starting_structure": "a calculated one from the Alexandria database"}, "values": {"band_gap_eV": 0.95, "gap_type": "indirect", "least_direct_gap_eV": 1.07, "band_gap_with_spin_orbit_eV": 0.94, "sizes_of_the_largest_moments_within_atomic_spheres_μB": {"Hf": 0.38}}, "ground_state": {"method": "r²SCAN+rVV10", "program": "dft", "energy_above_hull_meV_per_atom": 18, "band_gap_eV": 0.52, "band_gap_with_spin_orbit_eV": 0.51, "magnetic_order": "antiferromagnetic"}, "notes_on_the_results": {"notes": ["The gap with spin–orbit coupling is HSE06's, less the 0.01 eV that the coupling takes from the gap in r²SCAN+rVV10 on this structure.", "The remaining notes are on the crystal's structure and ground state.", "The crystal's relaxation began in space group P3m1 with 11 atoms in the primitive cell, and didn't keep that symmetry."]}, "run_times": {"this_property": ["HSE06 single point with band energies (22 atoms, 16 k-points, bands at 4 k-points, spin-polarised): 1.9 min on 32 vCPUs (Intel Xeon)."]}}